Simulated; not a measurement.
{"material": "anatase TiO₂ with 4 Al for Ti and 2 O vacancies in 12 formula units, in the lowest arrangement found, stress-free", "wanted": "its permittivity, soft modes and gap, as a capacitor's dielectric", "series": ["anatase TiO₂ with n times 2 Al for Ti and 1 O vacancy, in the lowest arrangement found, stress-free: the share changes"], "method": "Plane-wave PAW DFT in VASP 6.6.1 (a patched build, r10), at 0 K and without spin, in a neutral periodic cell, Ti₈Al₄O₂₂. It has a cutoff of 600 eV, mostly the GW potentials, a correction for Pulay stress, and 16 k-points, moved a quarter of a step off Γ. The learned potential PET-MAD relaxed a sample of 640 distinct arrangements of the added and missing atoms. It then searched for distortions from 222 shaken starts, and PBEsol relaxed its lowest 3 minima and went on from the lowest. The arrangements had two searches, of which the second and longer favoured symmetric ones, and replaced the first only if PBEsol put it 3 meV per formula unit lower. As the cell repeats, its added Al atoms form endless rows of sites under 4 Å apart. Each functional relaxed the atoms and the lattice itself, and went on downhill wherever a vibration at Γ was unstable, alone or with a strain, whose stiffness was taken from the learned potential. So only distortions with this cell's period were tried. Force constants are by central differences: along all 99 directions in PBEsol, and along the soft and polar ones (17 in r²SCAN+rVV10 and 18 in the LDA) in the others, with PBEsol's between the rest. Optical permittivities and Born charges are by perturbation theory, which VASP doesn't have for meta-GGAs. So each permittivity that is labelled r²SCAN+rVV10 has that functional's structure and forces, but PBEsol's optical part and Born charges on that structure. For fields of 1 MV/cm, the atoms are relaxed at fixed strain under the field's forces on their zero-field Born charges, with the symmetry that the field leaves. Gaps are on a finer mesh through Γ. A hybrid's is for the r²SCAN+rVV10 structure, as PBEsol's gap there plus the hybrid's change from it on a coarse mesh. The dielectric-dependent hybrid is PBE0 with its share of exact exchange set to 1 over PBEsol's mean optical permittivity there.", "definitions": "Permittivities are relative and at fixed strain, for one domain with classical ions at 0 K, and have no part from moving walls, hopping defects or carriers. a, b and c are the conventional axes of the ideal anatase structure, as this cell deforms them. Where it shears them, values along a, b and c are along the three perpendicular directions that lie nearest to them. A mean is a third of the trace. A numerical range is for every force constant being 0.1 eV/Å² stiffer or softer, and a permittivity is given as over a value where a direction that carries a dipole is too flat to resolve. The permittivity between two fields is the change in electric displacement over the change in field, each applied to the relaxed cell. An axis's soft mode is the lowest transverse vibration that gives at least a tenth of the ions' permittivity along it, or else the one that gives most. Where several give about a tenth, a slight change in the forces can change which that is. A negative frequency is an imaginary one. A polar distortion is one that allows a polarisation which the ions on their ideal sites wouldn't, and may be only a dopant's off-centring. Shifts are from the nearest ideal sites, less the anions' mean shift. Their polarisation has no part from the electrons, and includes that of the atoms that move around a dopant or vacancy, which isn't ferroelectricity. Space groups hold within 0.012 Å, and coordinations are Hoppe's effective ones. A cell's framework is the bonds of the cations on Ti's sites, up to 1.3 times each one's mean length. The cell counts as its phase while it keeps most of the ideal framework's bonds, gains few others, and keeps roughly its shape, so it may be tilted, distorted, or rebuilt around a dopant.", "known_errors": ["Against measurements, where the first method is judged by marks that were set beforehand. In these checks alone, a cell with any polar distortion counts as having a 1/ε of 0, since none of the measured crystals is ferroelectric.", "1/ε of rutile, anatase, SnO₂ and GeO₂ at room temperature, in r²SCAN+rVV10, PBEsol and the LDA: 7 values are off by a mean 27%, 31% and 21%, or with signs −23%, −31% and −19% (mark 20%). That misses.", "1/ε of rutile, titanates and BaZrO₃ under 50 K, in r²SCAN+rVV10, PBEsol and the LDA: 6 values are off by a mean 32%, 49% and 31%, or with signs −27%, −49% and −2.7% (mark 20%). That misses.", "1/ε between undoped oxides or their axes, in r²SCAN+rVV10, PBEsol and the LDA: 20 changes are off by 23%, 24% and 26% of their mean size (mark 50%); the sign is right in 20, 20 and 20 of 20 (mark 80%). That passes. Scored again afterwards, with each polar cell's own permittivity: 20 changes are off by 24%, 26% and 26% of their mean size; the sign is right in 20, 19 and 20 of 20.", "1/ε with doping or alloying, in rutile, perovskites and MgO, where Al in rutile has only a sign, in r²SCAN+rVV10, PBEsol and the LDA: 7 changes are off by 132%, 122% and 136% of their mean size (mark 50%); the sign is right in 8, 5 and 7 of 10 (mark 80%). That misses. Scored again afterwards, with each polar cell's own permittivity: 7 changes are off by 62%, 72% and 63% of their mean size; the sign is right in 8, 6 and 7 of 10.", "SrTiO₃'s permittivity between ±1 MV/cm at room temperature, from a fit that is probably extrapolated, and which of two directions in rutile a field lowers more, in r²SCAN+rVV10, PBEsol and the LDA: 1 value is off by 39%, 54% and 17%, or with signs 39%, 54% and 17% (mark 30%); the sign is right in 1, 1 and 1 of 1 (mark 100%). That misses.", "Undoped oxides' soft modes at room temperature, in r²SCAN+rVV10, PBEsol and the LDA: 11 values are off by a mean 17%, 27% and 15%, or with signs −14%, −27% and −9% (mark 15%). That misses.", "Undoped oxides' lattice constants at room temperature, in r²SCAN+rVV10, PBEsol and the LDA: 12 values are off by a mean 0.2%, 0.3% and 1.2%, or with signs −0.2%, −0.3% and −1.2% (mark 0.5%). That passes.", "Undoped oxides' optical permittivity, which for the first method is PBEsol's on its structure, in r²SCAN+rVV10, PBEsol and the LDA: 7 values are off by a mean 15%, 16% and 15%, or with signs 15%, 16% and 15% (mark 10%). That misses.", "Undoped oxides' gaps, mostly optical ones, in HSE06, the dielectric-dependent hybrid, r²SCAN+rVV10, PBEsol and the LDA: 18 values are off by a mean 8%, 6%, 29%, 42% and 40%, or with signs −2.6%, 3.0%, −29%, −42% and −40% (mark 10%); 11 changes are off by 38%, 20%, 38%, 48% and 43% of their mean size (mark 50%); the sign is right in 10, 11, 10, 9 and 10 of 11 (mark 80%). That passes.", "A ferroelectric cell's permittivity is that of one frozen domain. So a dopant or strain that makes it more polar can lower it here, and yet raise it at room temperature, by bringing the Curie point nearer. No such permittivity has a check against measurements.", "A finer k-mesh moved a soft mode's force constant by up to 0.1 eV/Å² in rutile, anatase and SrTiO₃, which is about 3% of a permittivity of 100, and 30% of one of 1,000. Equivalent axes can differ by as much. Four cases were repeated whole on finer meshes, which moved their gaps by under 1%.", "In the first 63 repeats in Quantum ESPRESSO, with other potentials, PBEsol's 1/ε differed by a median 3%. Soft crystals differed more: KTaO₃'s permittivity was about 330 here and 2,500 there, and BaO's 109 and 75.", "A doped cell is one arrangement, and not an average over them. So the arrangement, and the cell's shape, can decide the sign of a change, and of a trend with the share.", "The learned potential slightly favours polar forms. Of the first 135 cells that were searched again from another seed, two ended lower, by 1 and 4 meV per formula unit. "], "static_permittivity_along_a_b_c": {"r²SCAN+rVV10": [16.8, 15.4, 16.1], "PBEsol": [19.8, 16.4, 16.5], "LDA": [16.6, 15.2, 15.7]}, "mean_static_permittivity": {"r²SCAN+rVV10": 16.1, "PBEsol": 17.5, "LDA": 15.8}, "principal_static_permittivities": {"r²SCAN+rVV10": [13.9, 15.4, 19.1], "PBEsol": [14.8, 16.4, 21.5], "LDA": [13.4, 15.2, 19.0]}, "optical_permittivity_along_a_b_c": {"PBEsol on the r²SCAN+rVV10 structure": [4.68, 4.79, 4.99], "PBEsol": [4.63, 4.77, 4.95], "LDA": [4.69, 4.8, 5.0]}, "along a (the most polarisable axis in PBEsol)": {"static_permittivity's_numerical_range": {"r²SCAN+rVV10": [16.7, 17.0], "PBEsol": [19.5, 20.0], "LDA": [16.5, 16.8]}, "permittivity_between_fields_of_±1_MV_per_cm": {"r²SCAN+rVV10": 16.9, "PBEsol": 19.7, "LDA": 16.6}, "polarisation_gained_in_each_field_uC_per_cm2": {"r²SCAN+rVV10": [1.4, 1.4], "PBEsol": [1.66, 1.66], "LDA": [1.39, 1.39]}, "energy_stored_in_each_field_J_per_cm3": {"r²SCAN+rVV10": [0.71, 0.71], "PBEsol": [0.83, 0.83], "LDA": [0.69, 0.69]}}, "soft_mode_along_a_b_c_per_cm": {"r²SCAN+rVV10": [321, 206, 355], "PBEsol": [130, 200, 346], "LDA": [317, 212, 355]}, "its_share_of_the_ions'_permittivity": {"r²SCAN+rVV10": [0.34, 0.22, 0.13], "PBEsol": [0.1, 0.22, 0.11], "LDA": [0.29, 0.19, 0.13]}, "the_cell's_lowest_and_highest_optical_vibration_per_cm": {"PBEsol": [101, 959]}, "gap_eV": {"r²SCAN+rVV10": 3.55, "PBEsol": 3.15, "LDA": 3.14, "HSE06": 4.82, "dielectric-dependent hybrid": 5.15}, "dielectric-dependent_hybrid's_share_of_exact_exchange": 0.207, "space_group": {"r²SCAN+rVV10": "C2/c", "PBEsol": "C2/c", "LDA": "C2/c"}, "a_b_c_A": {"r²SCAN+rVV10": [3.831, 3.484, 9.928], "PBEsol": [3.862, 3.51, 9.873], "LDA": [3.804, 3.471, 9.846]}, "angles_deg": {"r²SCAN+rVV10": [90.0, 83.0, 90.0], "PBEsol": [90.0, 84.0, 90.0], "LDA": [90.0, 83.3, 90.0]}, "volume_per_formula_unit_A3": {"r²SCAN+rVV10": 32.88, "PBEsol": 33.27, "LDA": 32.28}, "mean_polar_shift_of_Ti_along_a_b_c_A": {"r²SCAN+rVV10": [0.0, 0.0, 0.0], "PBEsol": [0.0, 0.0, 0.0], "LDA": [0.0, 0.0, 0.0]}, "what_explains_them_in_r²SCAN+rVV10": {"by_element": {"Ti": {"mean_bond_A": 1.906, "shortest_bond_A": 1.776, "coordination": 5.2, "largest_shift_A": 0.45, "mean_PBEsol_born_charge_along_a_b_c_e": [4.91, 4.96, 5.19]}, "Al": {"mean_bond_A": 1.833, "shortest_bond_A": 1.778, "coordination": 4.8, "largest_shift_A": 0.35, "mean_PBEsol_born_charge_along_a_b_c_e": [2.8, 3.68, 3.31]}, "O": {"largest_shift_A": 1.23, "mean_PBEsol_born_charge_along_a_b_c_e": [-2.3, -2.47, -2.49]}}, "framework's_bonds": {"ideal": 66, "lost": 2, "new": 0}, "cations_on_the_sites_beside_each_anion_vacancy": ["Al Ti Ti", "Al Ti Ti"], "valence_edge": {"over_the_mean_potential_at_the_oxygen_cores_eV": 122.08, "elements'_shares": {"O": 0.95, "Ti": 0.05}}, "conduction_edge": {"over_the_mean_potential_at_the_oxygen_cores_eV": 125.63, "elements'_shares": {"Ti": 0.9, "O": 0.09}}}, "changes": {"from": "anatase TiO₂, stress-free", "1000 over the mean static permittivity": {"r²SCAN+rVV10": 41.1, "PBEsol": 37.7, "LDA": 40.7, "methods_agree_on_the_sign": "yes"}, "the permittivity between fields of ±1 MV/cm along the most polarisable axis": {"r²SCAN+rVV10": -40.4, "PBEsol": -42.9, "LDA": -36.5, "methods_agree_on_the_sign": "yes"}, "the gap, in eV": {"r²SCAN+rVV10": 1.0, "PBEsol": 1.01, "LDA": 1.03, "HSE06": 1.13, "dielectric-dependent hybrid": 1.65, "methods_agree_on_the_sign": "yes"}}, "r²SCAN+rVV10_structure": {"cell_A": [[7.647, 0.0, 0.478], [2.21, 5.226, 5.075], [2.21, -5.226, 5.075]], "fractional_positions": {"Ti": "0.9880 0.3220 0.6786; 0.9528 0.6960 0.3403; 0.4880 0.3453 0.6554; 0.3968 0.0811 0.4377; 0.4528 0.0070 0.0294; 0.4320 0.4194 0.0637; 0.8968 0.1044 0.4145; 0.9320 0.7304 0.7528", "Al": "0.0292 0.0177 0.0040; 0.5292 0.6707 0.3510; 0.3557 0.7558 0.7421; 0.8557 0.4088 0.0891", "O": "0.1163 0.1224 0.4921; 0.4638 0.5526 0.8468; 0.2686 0.2677 0.6373; 0.4481 0.2336 0.8871; 0.6163 0.1587 0.4558; 0.4368 0.1928 0.2060; 0.4931 0.8513 0.5433; 0.1924 0.5611 0.1987; 0.2949 0.9421 0.9265; 0.3918 0.5752 0.5498; 0.5900 0.4844 0.1666; 0.0900 0.8332 0.8177; 0.4210 0.8738 0.2463; 0.9638 0.5135 0.8860; 0.7686 0.3040 0.6010; 0.8918 0.2165 0.9085; 0.9931 0.2100 0.1846; 0.9368 0.8726 0.5261; 0.7949 0.5932 0.2754; 0.6924 0.8654 0.8944; 0.9481 0.5538 0.5670; 0.9210 0.9129 0.2071"}}, "run_times": ["a search with the learned potential PET-MAD (34 atoms): 479 s on 16 vCPUs (AMD EPYC).", "a search with the learned potential PET-MAD (34 atoms): 557 s on 32 vCPUs (Intel Xeon).", "PBEsol relaxation in VASP, 4 runs (34 atoms): 238 to 506 s each on 32 vCPUs (AMD EPYC, Intel Xeon).", "PBEsol forces on displaced atoms in VASP, 5 runs (34 atoms): 807 to 1,593 s each on 32 vCPUs (AMD EPYC, Intel Xeon).", "r²SCAN+rVV10 relaxation in VASP, 2 runs (34 atoms): 751 to 1,464 s each on 32 vCPUs (Intel Xeon).", "PBEsol permittivity and Born charges by perturbation theory in VASP, 2 runs (34 atoms): 1,361 to 1,951 s each on 32 vCPUs (AMD EPYC, Intel Xeon).", "r²SCAN+rVV10 forces on displaced atoms in VASP, 6 runs (34 atoms): 680 to 1,241 s each on 32 vCPUs (AMD EPYC, Intel Xeon).", "r²SCAN+rVV10 relaxation under constant forces in VASP (34 atoms): 1,635 s on 32 vCPUs (Intel Xeon).", "r²SCAN+rVV10 levels on a fine mesh in VASP (34 atoms): 549 s on 32 vCPUs (AMD EPYC).", "PBEsol relaxation under constant forces in VASP (34 atoms): 388 s on 32 vCPUs (AMD EPYC).", "PBEsol levels on a fine mesh in VASP, 2 runs (34 atoms): 196 to 360 s each on 32 vCPUs (AMD EPYC, Intel Xeon).", "LDA relaxation in VASP (34 atoms): 459 s on 32 vCPUs (AMD EPYC).", "LDA forces on displaced atoms in VASP, 3 runs (34 atoms): 313 to 1,052 s each on 32 vCPUs (AMD EPYC, Intel Xeon).", "LDA permittivity and Born charges by perturbation theory in VASP (34 atoms): 1,434 s on 32 vCPUs (AMD EPYC).", "LDA relaxation under constant forces in VASP (34 atoms): 165 s on 32 vCPUs (Intel Xeon).", "LDA levels on a fine mesh in VASP (34 atoms): 253 s on 32 vCPUs (AMD EPYC).", "HSE06 single point in VASP (34 atoms): 427 s on 32 vCPUs (Intel Xeon).", "dielectric-dependent hybrid single point in VASP (34 atoms): 623 s on 32 vCPUs (AMD EPYC)."]}